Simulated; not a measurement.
{"formula": "ScIn2", "space_group": "I4_1/amd", "property": "Bader charges", "method": {"name": "r²SCAN, with Bader's analysis of the density", "program": "our DFT code", "known_error": "In our tests on over 100 crystals, our DFT code's and VASP's mean charges of an element differed by 0.01 e in the median, and by about 0.3 e at most, in perchlorates, where our DFT code's match a calculation with all the electrons."}, "notes": ["Sites are numbered by element in the order of the structure's list, and are given only where an element's atoms differ by 0.05 e or more.", "A Bader charge is not an oxidation state: in a salt it's usually smaller, and in an alloy it also counts how the atoms share the space.", "Our own script averages the atoms' charges, and gives any maximum of the density on a bond between two like atoms of a non-metal or metalloid to those atoms.", "Electrons between the atoms, as in an electride, count as an atom's unless the density has a maximum there."], "structure": {"origin_choice": 2, "cell": {"a": 4.423, "c": 27.747}, "sites": [["Sc", "8e", 0, 0.25, 0.2971], ["In", "8e", 0, 0.25, 0.1234], ["In", "8e", 0, 0.25, 0.7867]], "relaxed_in": "r²SCAN", "starting_structure": "a calculated one from the Alexandria database"}, "values": {"mean_charges_e": {"Sc": 1.35, "In": -0.68}, "charges_of_unlike_sites_e": {"In1": -0.51, "In2": -0.84}, "mean_basin_volumes_Å3": {"Sc": 13.4, "In": 27.2}}, "ground_state": {"method": "r²SCAN", "program": "our DFT code", "energy_above_hull_meV_per_atom": 7, "magnetic_order": "none"}, "notes_on_the_results": {"notes": ["The remaining notes are on the crystal's structure and ground state.", "The crystal lies 7 meV per atom above another structure of this formula, one from the Materials Project in space group Cmmm."]}, "run_times": {"this_property": ["Our DFT code, r²SCAN single point with Bader charges (12 atoms, 324 k-points): 36 s on 4 vCPUs (AMD EPYC)."]}}